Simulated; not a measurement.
{"formula": "BaCo(AsO4)2", "space_group": "R-3", "property": "relaxed structure and formation energy", "method": {"name": "r²SCAN+U (U = 2.3 eV on Co)", "program": "dft", "known_error": "On oxides and halides with a U in our tests, it missed measured formation enthalpies by 0.03 eV per atom and volumes by 1% on average. Its competing phases and elements may have used any of our builds. Put on one zero, their energies agreed within 0.13 meV per atom in nine of ten, but about one magnetic run in fifty ended in another state."}, "notes": ["A learned potential took the relaxation's first steps, and DFT finished it. No distortion of lower symmetry was looked for, except any that an order of spins or orbitals brings, so the crystal may be unstable against one.", "The hull is built from a list of measured and predicted phases of these elements, in the same method. Most of those were relaxed by a learned potential and then loosely by DFT, which in a few left the potential's cell as it was.", "The energies of the metals with a U, and of O₂, F₂ and Cl₂, each have a shift that is fitted to measured formation enthalpies.", "A label such as O1 counts that element's sites, in the structure's order.", "The formation energy is relative to bcc Ba, Co's fitted energy, black As (not its usual form) and O₂'s fitted energy.", "Our list of phases has no other structure of this formula, so none was compared.", "Its gap is called direct or indirect in the zone of the magnetic cell, which is twice as large as the crystal's primitive cell and folds its bands.", "In our tests on oxides, the gap in r²SCAN with a U missed measured ones by 0.5 eV on average, and was about as often too wide as too narrow.", "r²SCAN+U can choose the wrong magnetic order, or give one to a crystal that really has none."], "caution": "Some of these results are doubtful; see the notes after them.", "structure": {"cell": {"a": 4.839, "c": 23.159}, "sites": [["Ba", "3a", 0, 0, 0], ["Co", "3b", 0, 0, 0.5], ["As", "6c", 0, 0, 0.2324], ["O", "6c", 0, 0, 0.3046], ["O", "18f", 0.0044, 0.3143, 0.4529]], "relaxed_in": "r²SCAN+U (U = 2.3 eV on Co)", "before_relaxation": {"source": "a calculated one from the Alexandria database", "space_group": "R-3", "cell": {"a": 4.912, "c": 23.7}, "sites": [["Ba", "3a", 0, 0, 0], ["Co", "3b", 0, 0, 0.5], ["As", "6c", 0, 0, 0.2312], ["O", "6c", 0, 0, 0.3032], ["O", "18f", 0.002, 0.3111, 0.4532]]}}, "values": {"formation_energy_eV_per_atom": -1.676, "energy_above_hull_meV_per_atom": 89, "band_gap_eV": 1.56, "gap_is_direct": false, "least_direct_gap_eV": 1.58, "density_g_per_cm3": 5.03, "volume_Å3_per_atom": 13.04, "magnetic_order": "antiferromagnetic", "kind_of_order_is_decided_in_this_method": true, "net_moment_μB_per_formula_unit": 0.0, "dimensions_of_bonding": 3, "is_polar": false, "nearest_neighbours_Å": {"As–O": 1.67, "Co–O": 1.86, "Ba–O": 2.87}, "neighbours": {"Ba": "12 O (6 at 2.87 and 6 at 3.24 Å)", "Co": "6 O at 1.86 Å [CoO₆ octahedron]", "As": "4 O (1 at 1.67 and 3 at 1.71 Å) [AsO₄ tetrahedron, angles 105 to 114°]", "O1": "1 As at 1.67 Å and 3 Ba at 2.87 Å", "O2": "1 As at 1.71 Å, 1 Co at 1.86 Å (As–O–Co 126°) and 1 Ba at 3.24 Å"}, "lowest_mixture_of_other_formulas": [{"formula": "BaAs2O6", "space_group": "P6_3/mcm", "share_of_atoms": 0.75, "formation_energy_eV_per_atom": -2.014, "structure_is_by_analogy": true}, {"formula": "Co3O4", "space_group": "Fd-3m", "share_of_atoms": 0.194, "formation_energy_eV_per_atom": -1.309, "structure_is_from": "the Materials Project"}, {"formula": "O2", "share_of_atoms": 0.056}], "energy_above_that_mixture_meV_per_atom": 89}, "notes_on_the_results": {"notes": ["Through its 12 O, Ba shares edges with 6 Ba and 6 As, and corners with 6 Co. Through its 6 O, Co shares corners with 6 Ba and 6 As. Through its 4 O, As shares edges with 3 Ba, and corners with 3 Co.", "Occupations of the d shells' natural orbitals, out of 1 for each spin, with U = 2.3 eV on Co: Co, majority 1.00, 0.99 × 2, 0.51 × 2 and minority 0.99 × 2, 0.39 × 2, 0.23.", "The electrons with a U may settle in several states, and this is the lowest that a search found in this cell."]}, "run_times": {"relaxation_and_ground_state": ["The learned potential PET-OMat, first guess at the structure, which DFT may not use (12 atoms): 11 s on 4 vCPUs (AMD EPYC).", "r²SCAN+U single point, 10 runs: from 7 s (12 atoms, 64 k-points, light settings) to 17 s (24 atoms, 16 k-points, spin-polarised, light settings) on 4 vCPUs (AMD EPYC), summing to 2.0 min.", "r²SCAN+U single point, 13 runs (spin-polarised): from 8 s (24 atoms, 49 k-points, light settings) to 35 s (24 atoms, 128 k-points) on 16 vCPUs (AMD EPYC), summing to 3.0 min.", "r²SCAN+U relaxation, 4 runs (spin-polarised): from 9 s (12 atoms, 64 k-points, 6 steps) to 22 s (24 atoms, 64 k-points, 7 steps) on 16 vCPUs (AMD EPYC), summing to 60 s.", "r²SCAN+U search for the lowest filling of the orbitals, 2 runs (spin-polarised, light settings): 17 s (24 atoms, 12 k-points) and 39 s (12 atoms, 25 k-points) on 4 vCPUs (AMD EPYC).", "r²SCAN+U single point with band energies, 2 runs (24 atoms, 128 k-points, spin-polarised): 56 s (bands at 73 k-points) and 66 s (bands at 136 k-points) on 16 vCPUs (AMD EPYC).", "Together these used 1.8 vCPU-hours."]}}